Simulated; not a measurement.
{"formula": "BN", "space_group": "P6_3/mmc", "property": "point defect", "of": {"defect": "Ir on B's site"}, "method": {"name": "HSE06 supercell at one k-point, with the atoms relaxed from where r²SCAN+rVV10 left them after a search in PBEsol, and corrected for its size", "program": "VASP 6.6.1, with our DFT code for the band gap and the permittivities, and pydefect 0.10.1 for the correction", "known_error": "Twelve levels of V to Ni in five semiconductors, none an oxide or halide, lay 0.2 eV too near the valence band on average and up to 0.75; those tests had no relaxation in the hybrid and no 4d or 5d guest. This method failed a later check on impurities of many sorts, though it would have passed without the cases in Ge. It missed 11 of 52 measured levels, and we allowed at most a fifth. With each missed one put at a band edge, it was off by 17% of the gap on average, and a guess of mid-gap by 24%. That leaves out 54 more, which it hadn't settled or hadn't been run for. Of the 33 in hosts other than Ge it missed 2, and was off by 9%, against that guess's 24%."}, "notes": ["Charges from +2 to −4 were calculated, in a supercell of 96 atoms whose images lie 9.9 Å apart. There, at one mean-value k-point, away from Γ, VASP relaxed 18 defect structures with PBEsol, and then, with r²SCAN+rVV10, the best at each charge that the defect held. A relaxation stops, often at its first step in the second functional, once it is predicted to gain under 4 meV more in the first or 8 meV in the second, and that gain is counted. One that runs out of steps may have up to 50 meV left. The size correction (after Kumagai and Oba) uses a static permittivity of 3.2 to 6.3 by axis.", "Each charge's spin was chosen at a k-point that splits degenerate levels, and in PBEsol unless another came close there, so a higher one may be the true one. An electron that might trap itself beside it wasn't sought. Only the nearest neighbours are listed, so longer bonds may be left out.", "Spin–orbit coupling is left out, though it is strong in the 5d shell of Ir, so any level or spin that involves that shell is less sure.", "The remaining notes are on the crystal's structure and ground state.", "The gap in r²SCAN+rVV10 is typically 20 to 30% too narrow, by our tests."], "caution": "Some of these results are doubtful; see the notes after them.", "structure": {"cell": {"a": 2.501, "c": 6.526}, "sites": [["B", "2c", "1/3", "2/3", 0.25], ["N", "2d", "1/3", "2/3", 0.75]], "relaxed_in": "r²SCAN+rVV10", "starting_structure": "a measured one from the Crystallography Open Database"}, "values": {"stable_charges": null, "transition_levels": null}, "ground_state": {"method": "r²SCAN+rVV10", "program": "our DFT code", "energy_above_hull_meV_per_atom": 0, "magnetic_order": "none"}, "notes_on_the_results": {"notes": ["The defect's levels aren't settled, since at a charge of +1 and 0 the whole cell rearranged. Started from the same rearrangement, the perfect supercell gains nothing that matters in PBEsol, so the rearrangement is the defect's own, and reaches too far for this cell. The study goes on without counting those runs of the defect, so none of the numbers below is settled. That leaves no calculated state at a charge of +1 and 0, though one there may be stable. It may lie far lower, so any formation energy below may be far too high, and any charge beyond those that were calculated is a guess.", "VASP then relaxed the perfect cell and seven of the defect's structures in HSE06, on the same lattice but without dispersion forces. The perfect cell's atoms hardly moved. The valence-band top is the perfect cell's highest level, moved by r²SCAN's step from its k-point to the true top, and the gap of 5.5 eV is HSE06's by our DFT code.", "As the Fermi level rises through the gap, the defect's charge goes from +2 to −1, then −2, then −3. (+2/−1) isn't settled: at a charge of +1, a state that holds its electron may be missing. The charge of +2 may not be stable at all, since the state at a charge of 0 may lie lower. The charge of −1 may not be stable at all, since the state at a charge of +1 may lie lower. (−1/−2) lies 4.64 eV above the valence-band top and 0.88 eV below the conduction-band bottom. (−2/−3) lies 5.10 eV above the valence-band top and 0.42 eV below the conduction-band bottom.", "Counting from the valence-band top, the study from r²SCAN+rVV10's energies, in the same gap, has (+2/−1) unsettled at 1.91 eV; (−1/−2) at 4.67 eV; (−2/−3) at 5.11 eV.", "At a charge of −1, with one unpaired electron and 59% of the atoms' spin on one Ir, it has 4 N at 1.98 to 2.22 Å and 1 B at 2.16 Å, where B had 3 N at 1.44 Å, and lies 1.4 Å off the site. At a charge of −2, it has 4 N at 1.98 to 2.15 Å and 2 B at 2.17 to 2.22 Å, where B had 3 N at 1.44 Å, and lies 1.4 Å off the site. At a charge of +2, it has 4 N at 1.86 to 2.08 Å, where B had 3 N at 1.44 Å, and lies 1.2 Å off the site. At a charge of −3, with one unpaired electron and 57% of the atoms' spin on one Ir, it has 4 N at 2.07 to 2.20 Å and 3 B at 2.14 to 2.17 Å, where B had 3 N at 1.44 Å, and lies 1.0 Å off the site, and one N atom has moved 1.0 Å off its site.", "The defect's own relaxation in HSE06 gained 0.04 eV at +2, 0.03 eV at −1, 0.02 eV at −2, 0.02 eV at −3 and 0.04 eV at −4.", "At a charge of −2 the defect can capture a hole from the valence-band top, which frees 4.64 eV. Its luminescence isn't settled, since its levels aren't, so these numbers are only for information. The atoms then move, by 5.2 amu^½ Å in mass-weighted distance, and give 0.85 eV to phonons, so the emission peaks at 3.79 eV. Of that relaxation, 0.12 eV is the correction for the cell's size, mostly for the ions' polarisation beyond it. The motion and its forces are only those within the cell. By the forces that set off that motion, the phonons' mean energy is 85 meV, and so the Huang–Rhys factor is 10. That makes the band 0.63 eV wide at half its height in the cold, and 0.66 eV at 300 K. The two states' parabolas cross 4.2 eV up, which is the classical barrier to capture without light. Any error in HSE06's gap passes into these energies.", "At a charge of +1 and 0 at least one starting structure didn't settle, or rearranged the whole cell, and is left out. Where Ir has a partly filled d or f shell, its levels are less sure, since its starting structures and spins come from semilocal functionals, and a hybrid too can misplace such a shell.", "These further numbers aren't settled. States at a charge of +1 and 0 aren't counted, since the whole cell rearranged before the hybrid's own relaxation. If they are counted, then by HSE06's own states, at +2, +1, 0, −1, −2, −3 and −4, (+2/+1) lies 0.12 eV inside the valence band, (+1/0) lies 1.20 eV above the valence-band top and (0/−1) lies 1.16 eV below the conduction-band bottom.", "No functional gave this defect settled charges or levels, so there are none to compare.", "Across a series of dopants on B's site in this crystal, r²SCAN+rVV10, HSE06 and DD-RSH-CAM mostly agree on the trend of the levels that all three give as values. Among 12 dopants, 66 pairs of those levels have the same charges and lie at least 5% of the gap apart in some functional, and all three put 54 of these pairs in the same order. That leaves out any level that one of them doesn't settle, on which they may agree less. On whether a dopant can turn positive, negative, both or neither anywhere in the gap, they agree for 9 of the 9 whose stable charges all three give."]}, "run_times": {"this_property": ["Our DFT code, r²SCAN single point, 2 runs (4 atoms): 3 s (324 k-points) and 7 s (1,350 k-points) on 4 vCPUs.", "Our DFT code, r²SCAN single point with band energies, 4 runs (4 atoms): from 2 s (720 k-points, bands at 4 k-points) to 4 s (324 k-points, bands at 140 k-points) on 4 vCPUs, summing to 12 s.", "Our DFT code, HSE06 single point with band energies (4 atoms, 192 k-points, bands at 6 k-points): 12 s on 16 vCPUs (AMD EPYC).", "Our DFT code, r²SCAN DFPT Γ-point phonons, permittivity and Born charges with their ground state (4 atoms, 324 k-points, further k-points of its own for the field's response): 8 s on 4 vCPUs (Intel Xeon 6975P-C).", "pydefect, finite-size charge corrections, 30 runs: 2 to 4 s each on 4 vCPUs, summing to 85 s.", "Its runs, timed or not, include those on the perfect crystal, and the semilocal search for the defect's structures."]}}